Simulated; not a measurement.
{"formula": "Ag2MgGeSe4", "space_group": "I-4", "property": "surface energy and band edges", "of": {"face": "(1 0 3)", "terminations": ["Se, with Mg at 0.39 Å beneath it as cut", "Ge, with Se at 0.43 Å and Ag at 0.80 Å beneath it as cut"]}, "method": {"name": "r²SCAN+rVV10 on a slab, with HSE06 for the band edges that are marked so", "program": "dft", "known_error": "We haven't tested such a face's values against measurement."}, "notes": ["The cut breaks 4.7 Ag–Se (2.62 to 2.67 Å), 3.1 Ge–Se (2.37 Å) and 1.6 Mg–Se (2.56 Å) bonds per nm², for the two new faces together.", "The slab's two sides differ, so its energy and stress are their means, and any pair of numbers is in the order of the terminations.", "The slab is bare and stoichiometric. A learned potential (PET-OMat) chose its cut and starting positions, from which r²SCAN+rVV10 relaxed it, with its middle held. A reconstruction may have been missed.", "The remaining notes are on the crystal's structure and ground state.", "r²SCAN+rVV10 puts Cu's and Ag's filled d levels too high, so such a compound's gap is typically 0.6 to 1.1 eV too narrow, and can close."], "caution": "Some of these results are doubtful; see the notes after them.", "structure": {"cell": {"a": 5.997, "c": 11.311}, "sites": [["Ag", "2a", 0, 0, 0], ["Ag", "2c", 0, 0.5, 0.25], ["Mg", "2b", 0, 0, 0.5], ["Ge", "2d", 0, 0.5, 0.75], ["Se", "8g", 0.2252, 0.2665, 0.63]], "relaxed_in": "r²SCAN+rVV10", "starting_structure": "a calculated one from the Alexandria database", "slab": {"atoms": 48, "thickness_A": 19.2, "surface_cell": {"a": 6.0, "b": 11.04, "gamma": 105.8}}}, "values": {"mean_surface_energy_J_per_m2": 0.59, "ionisation_energy_eV": null, "electron_affinity_eV": null, "mean_tensile_surface_stress_averaged_over_directions_N_per_m": 0.0, "outer_atoms_move_out_from_slab_middle_A": [{"Se": -0.2}, {"Ge": -1.01}]}, "ground_state": {"method": "r²SCAN+rVV10", "program": "dft", "energy_above_hull_meV_per_atom": 29, "magnetic_order": "none"}, "notes_on_the_results": {"notes": ["Once relaxed, the slab seems to have an electric field inside, which tilts its levels from one face to the other. So its levels are unreliable, and aren't given as values.", "Relaxing forms new Se–Se bonds of 2.41 Å.", "It moves Ag atoms by up to 1.4 Å, so the values are of a face that has rearranged, and may no longer end as it was cut.", "Another cut of this face, which the learned potential puts about as low or lower, wasn't calculated to the end or failed a check."]}, "run_times": {"this_property": ["The learned potential PET-OMat, first guess at the structure, which DFT may not use (8 atoms): 7 s on 4 vCPUs (AMD EPYC).", "The learned potential PET-OMat, screening and relaxations of candidate slabs, 5 runs (at most 128 atoms): from 73 s (1 face) to 7.9 min (14 faces) on 16 vCPUs (AMD EPYC), summing to 14 min.", "r²SCAN+rVV10 single point, 35 runs: from 12 s (16 atoms, 96 k-points) to 7.4 min (96 atoms, 28 k-points, cell with vacuum) on 16 vCPUs (AMD EPYC), summing to 61 min.", "r²SCAN+rVV10 single point, 6 runs: from 17 s (8 atoms, 128 k-points) to 49 s (16 atoms, 80 k-points) on 4 vCPUs (AMD EPYC), summing to 2.9 min.", "r²SCAN+rVV10 relaxation in a fixed cell, 7 runs (cell with vacuum): from 55 s (32 atoms, 8 k-points, 7 steps) to 4.6 min (80 atoms, 6 k-points, 9 steps) on 16 vCPUs (AMD EPYC), summing to 16 min.", "r²SCAN+rVV10 single point with band energies, 3 runs (cell with vacuum): from 1.9 min (48 atoms, 16 k-points, bands at 20 k-points) to 4.1 min (80 atoms, 12 k-points, bands at 14 k-points) on 16 vCPUs (AMD EPYC), summing to 8.0 min.", "r²SCAN+rVV10 single point with band energies, 2 runs (8 atoms, bands at 1 k-point): 9 s (75 k-points) and 11 s (5×5×5 k-mesh) on 4 vCPUs (AMD EPYC).", "HSE06 single point with band energies (8 atoms, 75 k-points, bands at 2 k-points): 35 s on 16 vCPUs (AMD EPYC).", "HSE06 single point (32 atoms, 6 k-points, cell with vacuum): 17 min on 16 vCPUs (AMD EPYC).", "Together these used 31 vCPU-hours.", "These runs were for 9 cuts of its faces together."]}}